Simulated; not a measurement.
{"formula": "PbS", "space_group": "Fm-3m", "property": "an insulator's gap by self-consistent GW, the same whatever the starting functional", "method": {"name": "QSGW, starting from the crystal as relaxed in r²SCAN+rVV10", "program": "VASP 6.6.1; our DFT code", "as_run": ["QSGW, by VASP on top of our DFT code's G₀W₀, on the structure that r²SCAN+rVV10 relaxed in our DFT code, without spin–orbit coupling or phonons. Starting from HSE06, the levels and orbitals are iterated in both G and the screening."], "by_quantity": ["band gap, least direct gap: QSGW"], "in_general": "Quasiparticle self-consistent GW iterates the levels and orbitals until they reproduce themselves, so it doesn't depend on the starting functional. Its screening lacks the attraction between electrons and holes and is too weak, so its gaps were 0.55 eV wider than measured ones on average over 154 crystals (Großmann and colleagues, 2025). Spin–orbit coupling and phonons, which both narrow gaps, are left out. Our DFT code calculates the first step and VASP the further cycles. Our own scripts extrapolate the first step in plane waves and k-points, add the cycles' change, corrected for their coarse mesh, and interpolate onto denser bands."}, "notes": ["QSGW, by VASP on top of our DFT code's G₀W₀, on the structure that r²SCAN+rVV10 relaxed in our DFT code, without spin–orbit coupling or phonons. Starting from HSE06, the levels and orbitals are iterated in both G and the screening.", "Spin–orbit coupling on Pb can narrow the gap by tenths of an eV or more where its p or d states form a band edge, above all a degenerate one."], "structure": {"cell": {"a": 5.941}, "sites": [["Pb", "4a", 0, 0, 0], ["S", "4b", 0.5, 0.5, 0.5]], "relaxed_in": "r²SCAN+rVV10", "starting_structure": "a measured one from the Crystallography Open Database"}, "values": {"band_gap_by_QSGW_in_eV": 1.07, "least_direct_gap_by_QSGW_in_eV": 1.07}, "notes_on_the_results": {"notes": ["Band gap by QSGW: 1.07 eV, direct, at L.", "Between the two edge states HSE06 gives a gap of 0.82 eV, one step of GW from it gives 1.00 and QSGW gives 1.07."], "on_the_method": {"caveats": ["The numerical error is about ±0.15 eV, its largest part from the first step's extrapolations."], "uncertainty_of_the_calculation": {"band gap": "0.15 eV"}}}, "run_times": {"this_calculation": ["Our DFT code, G₀W₀@HSE06 quasiparticle energies with their ground state, 2 runs (2 atoms, 129 bands, 100 eV screening cutoff): 34 s (128 k-points) and 1.8 min (7×7×7 k-mesh) on 4 vCPUs (Intel Xeon).", "Our DFT code, G₀W₀@r²SCAN quasiparticle energies with their ground state, 4 runs (2 atoms, 2×2×2 k-mesh): from 2 s (129 bands, 100 eV screening cutoff) to 2.7 min (1,764 bands, 600 eV screening cutoff) on 4 vCPUs (Intel Xeon), summing to 4.1 min.", "Our DFT code, r²SCAN+rVV10 single point with band energies, 2 runs (2 atoms, 432 k-points): 2 s (bands at 26 k-points) and 2 s (bands at 2 k-points) on 4 vCPUs (Intel Xeon)."]}}